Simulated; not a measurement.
{"defect": "a vacancy of Ge", "place": "0.8 Å into the Ge from interface 1, Ge(111) under GeO₂", "stack": "GeO₂ on Ge(111)", "series": ["the Ge vacancy in a stack of GeO₂ on Ge(111), by its depth at interface 1, Ge(111) under GeO₂"], "model": "The clean cell has 187 atoms and is 12.0 × 10.6 Å in the plane. It repeats 16 Å of Ge and 12 Å of amorphous GeO₂, with no vacuum. In the plane the Ge has r²SCAN's lattice constant (a = 5.677 Å). The film is one small, fully bonded network of about 3.7 g/cm³, which stands in for the glass. The channel's atoms with one, two and three bonds to O number 7, 0 and 1 at interface 1, and 7, 0 and 1 at interface 2. The cell is one of 48 networks that were annealed by switching bonds under a model of springs, with four H atoms on chosen sorts of site. The learned potential PET-MAD relaxed the lowest, and r²SCAN chose among eight for a low energy, a clean gap, a small field in the channel and a usual density. The cell was aged until 47 anneals and pushes with PET-MAD proposed nothing that r²SCAN put 0.01 eV lower. r²SCAN then relaxed its atoms and its period. A real interface has many local structures, and this is only one.", "method": "Plane-wave PAW DFT in our DFT code, with waves that fade out about a cutoff of 510 eV and end at 561, the one k-point (¼, ¼, ¼) and 0.01 eV of Gaussian smearing. The meta-GGA r²SCAN and the screened hybrid HSE06 each relaxed all the atoms, at a fixed lattice. The learned potential PET-MAD, which knows no charge, relaxed 72 starts near this site and proposed 30 forms. Rough neutral single points, and then the relaxed states' orbitals, suggested which charges could be stable with the Fermi level between about -1.6 and 1.9 eV on HSE06's scale below. No charge past ±4 was tried, nor past ±2 in a cell that differs from the clean one only by an O atom or an added H. r²SCAN relaxed the likeliest forms, and some that were built by rule, with the charge +2, +1, 0, −1, −2, −3 or −4. In each charge that it held, it also relaxed any new form among the lowest two that another learned potential found from those forms and 32 or more distortions. That search had two rounds, whose starts and forms are counted together, repeats included. The second had more and other distortions, and handed up to twice as many forms to r²SCAN. HSE06 relaxed the lowest of them and further starts, with the charge +2, +1, 0, −1, −2, −3 or −4. Each charge's lowest state was then solved again, in every functional, with a free spin and a search for lower electronic states. A charge counts only if it stays at the defect. Its periodic images are removed by this study's own solution of Komsa and Pasquarello's model, with a Gaussian charge and a fitted dipole between layers of calculated permittivity, lined up at the far atoms. As a check, HSE06 relaxed each state again in a cell of twice the area, without that search. A layer's band edges are calculated apart, in the same functional on a k-mesh, and lined up by the potential at its inner atoms. They are the bulk material's, and lack a thin layer's confinement, though a monolayer's are those of the lone sheet. A crystal's have r²SCAN's shift from spin–orbit coupling, which nothing else has, and a glass's lie in the tails of its bands. No energy has vibrations or temperature.", "known_errors": "Against 10 measured levels of dangling bonds at Si and SiC under SiO₂, HSE06 was 0.58 eV off on average (28% of the gap). That failed our check, as it did no better between like cases than predicting no change. On Si its +1/0 levels were on average 0.31 eV too low (28%), and its 0/−1 levels 0.13 eV too high (12%). On SiC those of a C adatom over a second-layer C, which may not be the measured centre, were 2.01 eV too high (62%). Against 46 measured levels of main-group defects in bulk crystals, placed in the middle of such stacks' channels, HSE06 gave a value for 43, and was 0.13 eV off on average (7% of the gap). That missed our marks, but beat predicting no change between like cases. Against 24 measured levels of transition metals placed likewise, HSE06 was 0.18 eV off on average (13% of the gap). That passed our check. Against 9 measured levels in insulators, which are less surely assigned, HSE06 gave a value for 7, and was 0.54 eV off on average (8% of the insulator's calculated gap), mostly too low. That missed our marks, but beat predicting no change between like cases. Against 36 measured valence offsets at insulators, HSE06 was 0.73 eV off on average (36% of their size), mostly too low. That missed our marks, but beat predicting no change between like cases. HSE06's isotropic hyperfine couplings were a median of 22% from 9 measured ones. That missed our marks, but beat predicting no change between like cases. This stack's HSE06 barrier for holes from Ge into amorphous GeO₂, as a mean over its interfaces, is 0.59 eV (15%) under the median of 3 laboratories' measurements, which span 0.9 eV. A 4×4 k-mesh moved r²SCAN's formation energies of seven defects by up to 0.03 eV (about 1%) in a stack on Si that is 12 Å wide, and a Si vacancy's by 0.18 eV (about 5%) in one of 11 Å. The search for forms had one round unless the method says two, and it can miss a lower one, above all in a glass. After one round, a harder search put some charge over 0.1 eV lower in r²SCAN in 18 of 70 random defects, by 0.55 eV on average (19% of those formation energies) and up to 1.3. After two, a third round did so in 8 of 50 others, by 0.47 eV on average (23% of those formation energies) and up to 1.0. A state with fewer than two unpaired electrons had our DFT code's light search for lower electronic states, and its standard one lowered none of 180 such states. In 139 defects, VASP's r²SCAN levels on the same structures differed by 0.02 eV on average (0.8% of the first layer's HSE06 gap).", "notes": ["A cell of twice the area moves HSE06's energy of charge 0 by -0.25 eV and −4 by -0.15 eV, so the values aren't converged to better than that.", "At a level outside the gap of Ge, one of the two charges would in time give its carrier to those bands. It stays at the defect here, since this thin cell's gap is wider or its own atoms hold it."], "conventions": "Edges, levels and orbitals count from each functional's own valence edge of Ge, where that layer comes nearest to the defect. A formation energy has the Fermi level there, and exchanges atoms with Ge. A solid element has its r²SCAN structure, a dense k-mesh, and no spin unless it's Cr, Mn, Fe, Co or Ni. Atoms keep their numbers in the clean stack. The near atoms' places count from the defect's centre, with z across the layers. Each is at its periodic image nearest that, so a bond may cross the cell's edge. An IAO charge is an atom's charge in our DFT code's intrinsic atomic orbitals. A distortion includes any shift of whole layers against each other, which so small a cell can exaggerate.", "the_site_in_the_clean_stack_in_HSE06": {"atoms": [{"atom": "Ge84", "bonds_angstrom": ["O 1.783", "Ge 2.448", "Ge 2.472", "Ge 2.541"], "bond_angles_degrees": [96.2, 105.4, 107.2, 110.9, 116.2, 121.2], "iao_charge": 0.54}], "distances_between_its_neighbours_angstrom": [3.18, 3.53, 3.79, 3.99, 4.02, 4.18]}, "band_edges_eV": {"HSE06": {"Ge": {"valence": 0.0, "conduction": 0.67}, "amorphous GeO₂": {"valence": -3.29, "conduction": 1.89}}, "HISS": {"Ge": {"valence": 0.0, "conduction": 0.93}, "amorphous GeO₂": {"valence": -3.79, "conduction": 2.49}}, "TASK": {"Ge": {"valence": 0.0, "conduction": 0.73}, "amorphous GeO₂": {"valence": -2.88, "conduction": 2.35}}, "r²SCAN": {"Ge": {"valence": 0.0, "conduction": 0.26}, "amorphous GeO₂": {"valence": -2.63, "conduction": 1.31}}, "G₀W₀ from HSE06, in the bulk crystal, on HSE06's scale, with no like correction to the defect's levels": {"known_error": "G₀W₀'s edges aren't shown to be better than the hybrids'.", "Ge": {"valence": -0.51, "conduction": 0.27}}}, "lowest held charges as the Fermi level rises through the gap of Ge": {"HSE06": ["0", "−1", "−2"], "HISS": ["0", "−1", "−2"], "TASK": ["−1", "−2"], "r²SCAN": ["−1", "−2"]}, "charge_transition_levels": [{"charges": "+2/+1", "eV": {"HSE06": -0.7, "HISS": -0.65, "TASK": -0.94}, "against Ge": {"under the valence edge": ["HSE06", "HISS", "TASK"]}, "in_HSE06": {"both_charges_can_be_the_lowest": true, "from the edges of Ge, eV": {"over_valence": -0.7, "under_conduction": 1.37}, "from the edges of amorphous GeO₂, eV": {"over_valence": 2.59, "under_conduction": 2.6}, "at the fixed atoms of charge +2": {"vertical_level_eV": -0.56, "relaxation_energy_eV": 0.15}, "eV in a cell of twice the area": -0.66}}, {"charges": "+1/0", "eV": {"HSE06": -0.5, "HISS": -0.31, "TASK": -0.68, "r²SCAN": -0.62}, "against Ge": {"under the valence edge": ["HSE06", "HISS", "TASK", "r²SCAN"]}, "in_HSE06": {"both_charges_can_be_the_lowest": true, "mass_weighted_distortion_angstrom_root_u": 5.0, "from the edges of Ge, eV": {"over_valence": -0.5, "under_conduction": 1.17}, "from the edges of amorphous GeO₂, eV": {"over_valence": 2.79, "under_conduction": 2.4}, "at the fixed atoms of charge +1": {"vertical_level_eV": -0.21, "relaxation_energy_eV": 0.29}, "eV in a cell of twice the area": -0.68}}, {"charges": "0/−1", "eV": {"HSE06": 0.09, "HISS": 0.24, "r²SCAN": -0.07}, "against Ge": {"in the gap": ["HSE06", "HISS"], "under the valence edge": ["TASK", "r²SCAN"]}, "in_HSE06": {"both_charges_can_be_the_lowest": true, "from the edges of Ge, eV": {"over_valence": 0.09, "under_conduction": 0.57}, "from the edges of amorphous GeO₂, eV": {"over_valence": 3.38, "under_conduction": 1.8}, "at the fixed atoms of charge 0": {"vertical_level_eV": 0.33, "relaxation_energy_eV": 0.24}, "at the fixed atoms of charge −1": {"vertical_level_eV": -0.1, "relaxation_energy_eV": 0.2}, "eV in a cell of twice the area": 0.25}}, {"charges": "−1/−2", "eV": {"HSE06": 0.43, "HISS": 0.69, "TASK": 0.42, "r²SCAN": 0.24}, "against Ge": {"in the gap": ["HSE06", "HISS", "TASK", "r²SCAN"]}, "in_HSE06": {"both_charges_can_be_the_lowest": true, "from the edges of Ge, eV": {"over_valence": 0.43, "under_conduction": 0.23}, "from the edges of amorphous GeO₂, eV": {"over_valence": 3.72, "under_conduction": 1.46}, "at the fixed atoms of charge −1": {"vertical_level_eV": 0.65, "relaxation_energy_eV": 0.22}, "at the fixed atoms of charge −2": {"vertical_level_eV": 0.23, "relaxation_energy_eV": 0.2}, "eV in a cell of twice the area": 0.57}}, {"charges": "−2/−3", "eV": {"HSE06": 0.87, "HISS": 1.14, "TASK": 0.89, "r²SCAN": 0.59}, "against Ge": {"over the conduction edge": ["HSE06", "HISS", "TASK", "r²SCAN"]}, "in_HSE06": {"both_charges_can_be_the_lowest": true, "mass_weighted_distortion_angstrom_root_u": 8.9, "from the edges of Ge, eV": {"over_valence": 0.87, "under_conduction": -0.21}, "from the edges of amorphous GeO₂, eV": {"over_valence": 4.17, "under_conduction": 1.02}, "at the fixed atoms of charge −3": {"vertical_level_eV": 0.7, "relaxation_energy_eV": 0.18}, "eV in a cell of twice the area": 0.77}}, {"charges": "−3/−4", "eV": {"HSE06": 1.07, "HISS": 1.36, "TASK": 0.99, "r²SCAN": 0.74}, "against Ge": {"over the conduction edge": ["HSE06", "HISS", "TASK", "r²SCAN"]}, "in_HSE06": {"both_charges_can_be_the_lowest": true, "from the edges of Ge, eV": {"over_valence": 1.07, "under_conduction": -0.4}, "from the edges of amorphous GeO₂, eV": {"over_valence": 4.36, "under_conduction": 0.82}, "at the fixed atoms of charge −4": {"vertical_level_eV": 0.98, "relaxation_energy_eV": 0.09}, "eV in a cell of twice the area": 0.97}}], "U = E(q+1) + E(q−1) − 2E(q), in eV, by q": {"+1": {"HSE06": 0.2, "HISS": 0.34, "TASK": 0.26}, "0": {"HSE06": 0.6, "HISS": 0.55, "TASK": 0.63, "r²SCAN": 0.55}, "−1": {"HSE06": 0.34, "HISS": 0.45, "TASK": 0.46, "r²SCAN": 0.31}, "−2": {"HSE06": 0.44, "HISS": 0.46, "TASK": 0.47, "r²SCAN": 0.35}, "−3": {"HSE06": 0.2, "HISS": 0.21, "TASK": 0.1, "r²SCAN": 0.14}}, "charge_states": [{"charge": "+2", "formation_energy_eV": {"HSE06": 3.64, "HISS": 3.9}, "in_HSE06": {"net_spin_moment_mu_B": 0, "atoms": [{"atom": "O160", "bonds_angstrom": {"Ge106": 1.783, "Ge78": 1.803}, "bond_angles_degrees": [128.5], "iao_charge": -0.81, "iao_charge_in_the_clean_stack": -0.82}, {"atom": "Ge78", "bonds_angstrom": {"O160": 1.803, "Ge82": 2.486, "Ge83": 2.543}, "bond_angles_degrees": [105.6, 119.0, 125.2], "iao_charge": 0.53, "iao_charge_in_the_clean_stack": -0.07}, {"atom": "Ge75", "bonds_angstrom": {"Ge86": 2.442, "Ge85": 2.449, "Ge66": 2.465}, "bond_angles_degrees": [112.1, 115.3, 121.5], "iao_charge": 0.18, "iao_charge_in_the_clean_stack": -0.05}, {"atom": "Ge76", "bonds_angstrom": {"Ge67": 2.409, "Ge90": 2.414, "Ge88": 2.444}, "bond_angles_degrees": [116.1, 116.5, 119.9], "iao_charge": 0.18, "iao_charge_in_the_clean_stack": -0.07}, {"atom": "Ge69", "bonds_angstrom": {"Ge56": 2.497, "Ge59": 2.519, "Ge55": 2.539}, "bond_angles_degrees": [96.7, 98.8, 99.9], "iao_charge": -0.09, "iao_charge_in_the_clean_stack": -0.01}], "distances_across_the_defect_angstrom": {"O160–Ge78": 1.8, "O160–Ge75": 3.94, "O160–Ge76": 4.52, "Ge78–Ge75": 4.57, "Ge75–Ge76": 4.67, "Ge78–Ge76": 4.75}, "new_bonds_angstrom": {"Ge78–O160": 1.8}, "broken_bonds_angstrom": {"Ge69–Ge78": 3.1}, "largest_move_of_a_host_atom_angstrom": {"within 5 Å": 0.92, "beyond": 0.37}, "localised_orbitals": [{"eV": -0.55, "spin": "both", "filling": 0.0, "share_on_the_near_atoms": 0.55, "largest_shares": {"Ge76": 0.25, "Ge75": 0.18}}, {"eV": 0.12, "spin": "both", "filling": 0.0, "share_on_the_near_atoms": 0.61, "largest_shares": {"Ge75": 0.21, "Ge76": 0.19, "Ge78": 0.04, "Ge80": 0.04}}, {"eV": 0.43, "spin": "both", "filling": 0.0, "share_on_the_near_atoms": 0.54, "largest_shares": {"Ge78": 0.21, "Ge69": 0.08, "Ge75": 0.05, "Ge83": 0.05}}], "included_correction_for_periodic_images_eV": 0.17, "near_atoms_angstrom": {"O160": [-0.25, -0.97, 1.33], "Ge78": [0.03, -2.27, 0.11], "Ge75": [-2.17, 1.59, -0.97], "Ge76": [2.5, 1.59, -1.19], "O145": [-0.02, 2.24, 2.29], "Ge106": [-0.9, -1.12, 2.98], "O148": [2.3, 0.73, 2.6], "Ge69": [0.13, -2.05, -2.98], "Ge86": [-3.93, 0.18, -0.02], "Ge110": [1.65, 2.34, 2.77], "O130": [-2.57, -0.62, 3.05], "Ge82": [-2.13, -3.46, -0.1], "Ge83": [2.33, -3.35, -0.04], "Ge66": [-1.85, 1.38, -3.4], "Ge90": [4.21, 0.17, -0.24], "O149": [-0.11, -0.19, 4.23], "Ge85": [-1.8, 3.88, -0.18], "Ge88": [2.16, 3.74, -0.09], "Ge67": [2.12, 1.37, -3.56], "Ge56": [-1.76, -0.96, -4.19], "Ge59": [2.04, -0.99, -4.23], "Ge55": [0.19, -4.28, -4.2]}}, "change of HSE06's formation energy in a cell of twice the area, eV": -0.12}, {"charge": "+1", "formation_energy_eV": {"HSE06": 2.94, "HISS": 3.24, "r²SCAN": 2.91}, "in_HSE06": {"net_spin_moment_mu_B": 1, "atoms": [{"atom": "O160", "bonds_angstrom": {"Ge106": 1.777, "Ge78": 1.81}, "bond_angles_degrees": [129.6], "iao_charge": -0.81, "iao_charge_in_the_clean_stack": -0.82}, {"atom": "Ge78", "bonds_angstrom": {"O160": 1.81, "Ge82": 2.49, "Ge83": 2.544}, "bond_angles_degrees": [104.9, 118.8, 125.2], "iao_charge": 0.52, "iao_charge_in_the_clean_stack": -0.07}, {"atom": "Ge75", "bonds_angstrom": {"Ge86": 2.447, "Ge85": 2.451, "Ge66": 2.464}, "bond_angles_degrees": [111.4, 113.9, 121.0], "iao_charge": 0.15, "iao_charge_in_the_clean_stack": -0.05}, {"atom": "Ge76", "bonds_angstrom": {"Ge67": 2.434, "Ge90": 2.438, "Ge88": 2.442}, "bond_angles_degrees": [110.1, 110.1, 112.4], "iao_charge": -0.01, "iao_charge_in_the_clean_stack": -0.07}, {"atom": "Ge69", "bonds_angstrom": {"Ge56": 2.498, "Ge59": 2.521, "Ge55": 2.541}, "bond_angles_degrees": [97.8, 98.8, 100.2], "iao_charge": -0.09, "iao_charge_in_the_clean_stack": -0.01}], "distances_across_the_defect_angstrom": {"O160–Ge78": 1.81, "O160–Ge75": 3.9, "O160–Ge76": 4.14, "Ge75–Ge76": 4.31, "Ge78–Ge76": 4.39, "Ge78–Ge75": 4.52}, "new_bonds_angstrom": {"Ge78–O160": 1.81}, "broken_bonds_angstrom": {"Ge69–Ge78": 3.06}, "largest_move_of_a_host_atom_angstrom": {"within 5 Å": 0.88, "beyond": 0.36}, "hirshfeld_spins": {"Ge76": 0.44, "Ge75": 0.1}, "hyperfine_couplings_MHz": [{"atom": "Ge76", "isotope": "Ge-73", "isotropic": -74.1, "principal_values": [-117.8, -52.3, -52.2]}, {"atom": "Ge75", "isotope": "Ge-73", "isotropic": -11.1, "principal_values": [-20.2, -6.9, -6.3]}, {"atom": "Ge61", "isotope": "Ge-73", "isotropic": -10.5, "principal_values": [-14.1, -8.9, -8.5]}, {"atom": "Ge81", "isotope": "Ge-73", "isotropic": -9.3, "principal_values": [-12.4, -8.0, -7.5]}], "localised_orbitals": [{"eV": -0.21, "spin": "down", "filling": 0.0, "share_on_the_near_atoms": 0.57, "largest_shares": {"Ge75": 0.23, "Ge76": 0.18}}, {"eV": 0.1, "spin": "up", "filling": 0.0, "share_on_the_near_atoms": 0.64, "largest_shares": {"Ge75": 0.36, "Ge76": 0.1}}, {"eV": 0.52, "spin": "down", "filling": 0.0, "share_on_the_near_atoms": 0.58, "largest_shares": {"Ge76": 0.19, "Ge75": 0.14, "Ge78": 0.07, "Ge69": 0.04}}], "included_correction_for_periodic_images_eV": 0.06, "near_atoms_angstrom": {"O160": [-0.24, -0.98, 1.31], "Ge78": [0.05, -2.26, 0.07], "Ge76": [2.19, 1.4, -1.05], "Ge75": [-2.11, 1.57, -0.96], "O145": [-0.04, 2.19, 2.33], "Ge106": [-0.9, -1.12, 2.95], "O148": [2.31, 0.74, 2.6], "Ge69": [0.13, -2.05, -2.99], "Ge86": [-3.92, 0.19, -0.06], "Ge110": [1.64, 2.34, 2.76], "O130": [-2.56, -0.61, 3.04], "Ge82": [-2.13, -3.47, -0.12], "Ge83": [2.34, -3.35, -0.07], "Ge66": [-1.85, 1.4, -3.41], "Ge90": [4.15, 0.18, -0.25], "O149": [-0.11, -0.21, 4.22], "Ge88": [2.17, 3.66, -0.13], "Ge85": [-1.78, 3.88, -0.19], "Ge67": [2.14, 1.39, -3.49], "Ge56": [-1.77, -0.95, -4.18], "Ge59": [2.04, -0.95, -4.22], "Ge55": [0.19, -4.29, -4.19]}}, "change of HSE06's formation energy in a cell of twice the area, eV": -0.08, "higher_forms_without_the_electronic_search": {"r²SCAN": [{"eV_higher": 0.22, "net_spin_moment_mu_B": 1, "new_bonds_angstrom": {"Ge78–O132": 1.77, "Ge78–O160": 1.81, "Ge106–O145": 1.89}, "broken_bonds_angstrom": {"Ge69–Ge78": 4.61, "Ge106–O132": 3.6}}, {"eV_higher": 0.42, "net_spin_moment_mu_B": 1, "new_bonds_angstrom": {"Ge78–Ge79": 2.63, "Ge82–O160": 1.8}, "broken_bonds_angstrom": {"Ge79–Ge82": 3.49}}, {"eV_higher": 0.5, "net_spin_moment_mu_B": 1, "new_bonds_angstrom": {"Ge75–O160": 1.87, "Ge78–O160": 1.87}, "broken_bonds_angstrom": {"Ge106–O160": 4.08}}]}}, {"charge": "0", "formation_energy_eV": {"HSE06": 2.43, "HISS": 2.93, "r²SCAN": 2.29}, "in_HSE06": {"net_spin_moment_mu_B": 0, "atoms": [{"atom": "O160", "bonds_angstrom": {"Ge106": 1.768, "Ge78": 1.817}, "bond_angles_degrees": [131.3], "iao_charge": -0.81, "iao_charge_in_the_clean_stack": -0.82}, {"atom": "Ge78", "bonds_angstrom": {"O160": 1.817, "Ge82": 2.497, "Ge83": 2.546}, "bond_angles_degrees": [104.1, 118.8, 124.7], "iao_charge": 0.51, "iao_charge_in_the_clean_stack": -0.07}, {"atom": "Ge75", "bonds_angstrom": {"Ge85": 2.466, "Ge66": 2.47, "Ge86": 2.494}, "bond_angles_degrees": [109.2, 109.4, 116.2], "iao_charge": 0.08, "iao_charge_in_the_clean_stack": -0.05}, {"atom": "Ge76", "bonds_angstrom": {"Ge67": 2.465, "Ge88": 2.466, "Ge90": 2.522}, "bond_angles_degrees": [98.9, 99.7, 102.3], "iao_charge": -0.14, "iao_charge_in_the_clean_stack": -0.07}, {"atom": "Ge69", "bonds_angstrom": {"Ge56": 2.499, "Ge59": 2.525, "Ge55": 2.54}, "bond_angles_degrees": [98.6, 99.0, 100.4], "iao_charge": -0.09, "iao_charge_in_the_clean_stack": -0.01}], "distances_across_the_defect_angstrom": {"O160–Ge78": 1.82, "Ge75–Ge76": 3.69, "O160–Ge75": 3.76, "O160–Ge76": 3.77, "Ge78–Ge76": 4.01, "Ge78–Ge75": 4.35}, "new_bonds_angstrom": {"Ge78–O160": 1.82}, "broken_bonds_angstrom": {"Ge69–Ge78": 3.03}, "largest_move_of_a_host_atom_angstrom": {"within 5 Å": 0.85, "beyond": 0.33}, "localised_orbitals": [{"eV": 0.34, "spin": "both", "filling": 0.0, "share_on_the_near_atoms": 0.64, "largest_shares": {"Ge75": 0.31, "Ge76": 0.11, "Ge86": 0.06, "Ge80": 0.06}}, {"eV": 0.84, "spin": "both", "filling": 0.0, "share_on_the_near_atoms": 0.49, "largest_shares": {"Ge78": 0.22, "Ge69": 0.08, "Ge83": 0.05, "Ge55": 0.04}}], "included_correction_for_periodic_images_eV": 0.0, "near_atoms_angstrom": {"O160": [-0.23, -0.99, 1.31], "Ge78": [0.06, -2.25, 0.03], "Ge76": [1.79, 1.23, -0.96], "Ge75": [-1.89, 1.51, -0.94], "O145": [-0.04, 2.16, 2.36], "Ge106": [-0.91, -1.13, 2.94], "O148": [2.31, 0.74, 2.62], "Ge69": [0.15, -2.05, -2.99], "Ge86": [-3.86, 0.23, -0.12], "Ge110": [1.64, 2.35, 2.74], "O130": [-2.56, -0.6, 3.04], "Ge90": [4.0, 0.22, -0.28], "Ge82": [-2.11, -3.47, -0.14], "Ge83": [2.36, -3.34, -0.11], "Ge66": [-1.83, 1.41, -3.41], "Ge88": [2.18, 3.54, -0.2], "O149": [-0.11, -0.22, 4.22], "Ge85": [-1.74, 3.87, -0.21], "Ge67": [2.14, 1.41, -3.39], "Ge56": [-1.75, -0.94, -4.17], "Ge59": [2.05, -0.91, -4.2], "Ge55": [0.19, -4.28, -4.19]}}, "change of HSE06's formation energy in a cell of twice the area, eV": -0.25, "higher_forms_without_the_electronic_search": {"r²SCAN": [{"eV_higher": 0.35, "net_spin_moment_mu_B": 0, "new_bonds_angstrom": {"Ge78–O132": 1.78, "Ge78–O160": 1.82, "Ge106–O145": 1.89}, "broken_bonds_angstrom": {"Ge69–Ge78": 4.14, "Ge106–O132": 3.54}}, {"eV_higher": 0.45, "net_spin_moment_mu_B": 0, "new_bonds_angstrom": {"Ge75–O160": 1.85, "Ge78–Ge106": 2.59, "Ge78–O160": 1.85}, "broken_bonds_angstrom": {"Ge69–Ge78": 3.63, "Ge106–O160": 3.57}}, {"eV_higher": 0.71, "net_spin_moment_mu_B": 0, "new_bonds_angstrom": {"Ge75–O160": 1.84, "Ge75–O165": 1.83, "Ge108–O147": 1.94}, "broken_bonds_angstrom": {"Ge66–Ge75": 3.83, "Ge108–O165": 2.83}}, {"eV_higher": 0.74, "net_spin_moment_mu_B": 0, "new_bonds_angstrom": {"Ge78–Ge106": 2.56, "Ge78–O160": 1.78, "Ge83–O160": 1.79}, "broken_bonds_angstrom": {"Ge69–Ge78": 3.74, "Ge78–Ge83": 3.43, "Ge106–O160": 3.5}}]}}, {"charge": "−1", "formation_energy_eV": {"HSE06": 2.53, "HISS": 3.18, "r²SCAN": 2.22}, "in_HSE06": {"net_spin_moment_mu_B": 1, "atoms": [{"atom": "O160", "bonds_angstrom": {"Ge106": 1.764, "Ge78": 1.816}, "bond_angles_degrees": [131.4], "iao_charge": -0.81, "iao_charge_in_the_clean_stack": -0.82}, {"atom": "Ge78", "bonds_angstrom": {"O160": 1.816, "Ge82": 2.495, "Ge83": 2.545}, "bond_angles_degrees": [105.2, 118.0, 124.6], "iao_charge": 0.52, "iao_charge_in_the_clean_stack": -0.07}, {"atom": "Ge75", "bonds_angstrom": {"Ge66": 2.493, "Ge85": 2.497, "Ge86": 2.519}, "bond_angles_degrees": [100.0, 101.5, 103.1], "iao_charge": -0.07, "iao_charge_in_the_clean_stack": -0.05}, {"atom": "Ge76", "bonds_angstrom": {"Ge88": 2.47, "Ge67": 2.472, "Ge90": 2.522}, "bond_angles_degrees": [98.7, 99.3, 101.3], "iao_charge": -0.14, "iao_charge_in_the_clean_stack": -0.07}, {"atom": "Ge69", "bonds_angstrom": {"Ge56": 2.501, "Ge59": 2.527, "Ge55": 2.54}, "bond_angles_degrees": [98.5, 99.2, 101.3], "iao_charge": -0.1, "iao_charge_in_the_clean_stack": -0.01}], "distances_across_the_defect_angstrom": {"O160–Ge78": 1.82, "Ge75–Ge76": 3.33, "O160–Ge75": 3.5, "O160–Ge76": 3.79, "Ge78–Ge76": 4.01, "Ge78–Ge75": 4.02}, "new_bonds_angstrom": {"Ge78–O160": 1.82}, "broken_bonds_angstrom": {"Ge69–Ge78": 3.05}, "largest_move_of_a_host_atom_angstrom": {"within 5 Å": 0.85, "beyond": 0.48}, "hirshfeld_spins": {"Ge75": 0.27, "Ge76": 0.17, "Ge86": 0.08, "Ge90": 0.07}, "hyperfine_couplings_MHz": [{"atom": "Ge75", "isotope": "Ge-73", "isotropic": -213.2, "principal_values": [-236.3, -201.9, -201.4]}, {"atom": "Ge76", "isotope": "Ge-73", "isotropic": -167.5, "principal_values": [-179.5, -161.7, -161.2]}, {"atom": "Ge90", "isotope": "Ge-73", "isotropic": -34.7, "principal_values": [-39.6, -33.3, -31.1]}, {"atom": "Ge86", "isotope": "Ge-73", "isotropic": -34.8, "principal_values": [-38.9, -34.5, -31.1]}], "localised_orbitals": [{"eV": -0.05, "spin": "up", "filling": 1.0, "share_on_the_near_atoms": 0.61, "largest_shares": {"Ge75": 0.19, "Ge76": 0.15, "Ge86": 0.07, "Ge90": 0.07}}, {"eV": 0.64, "spin": "down", "filling": 0.0, "share_on_the_near_atoms": 0.64, "largest_shares": {"Ge75": 0.21, "Ge76": 0.14, "Ge86": 0.08, "Ge90": 0.06}}, {"eV": 1.06, "spin": "up", "filling": 0.0, "share_on_the_near_atoms": 0.43, "largest_shares": {"Ge78": 0.2, "Ge69": 0.07, "Ge83": 0.04, "Ge55": 0.04}}, {"eV": 1.07, "spin": "down", "filling": 0.0, "share_on_the_near_atoms": 0.42, "largest_shares": {"Ge78": 0.19, "Ge69": 0.06, "Ge83": 0.04, "Ge55": 0.04}}], "included_correction_for_periodic_images_eV": 0.02, "near_atoms_angstrom": {"O160": [-0.21, -1.01, 1.35], "Ge75": [-1.54, 1.33, -0.88], "Ge78": [0.05, -2.24, 0.04], "Ge76": [1.79, 1.23, -0.96], "O145": [-0.09, 2.13, 2.36], "Ge106": [-0.98, -1.14, 2.93], "O148": [2.28, 0.74, 2.64], "Ge69": [0.15, -2.03, -3.0], "Ge86": [-3.76, 0.34, -0.22], "Ge110": [1.6, 2.35, 2.72], "O130": [-2.65, -0.71, 2.9], "Ge90": [4.03, 0.28, -0.3], "Ge82": [-2.12, -3.45, -0.16], "Ge83": [2.35, -3.33, -0.13], "Ge66": [-1.82, 1.44, -3.35], "Ge85": [-1.78, 3.74, -0.25], "Ge88": [2.15, 3.56, -0.22], "O149": [-0.27, -0.18, 4.24], "Ge67": [2.14, 1.43, -3.4], "Ge56": [-1.75, -0.9, -4.16], "Ge59": [2.06, -0.9, -4.2], "Ge55": [0.2, -4.27, -4.19]}}, "change of HSE06's formation energy in a cell of twice the area, eV": -0.09, "higher_forms_without_the_electronic_search": {"r²SCAN": [{"eV_higher": 0.27, "net_spin_moment_mu_B": 1, "new_bonds_angstrom": {"Ge75–O160": 1.84, "Ge78–Ge106": 2.59, "Ge78–O160": 1.82}, "broken_bonds_angstrom": {"Ge69–Ge78": 3.62, "Ge106–O160": 3.51}}, {"eV_higher": 0.41, "net_spin_moment_mu_B": 1, "new_bonds_angstrom": {"Ge76–O160": 1.84, "Ge78–Ge106": 2.64, "Ge78–O160": 1.82}, "broken_bonds_angstrom": {"Ge69–Ge78": 3.59, "Ge106–O160": 3.66}}, {"eV_higher": 0.62, "net_spin_moment_mu_B": 1, "new_bonds_angstrom": {"Ge78–O160": 1.8, "Ge82–O160": 1.81}, "broken_bonds_angstrom": {"Ge78–Ge82": 3.27, "Ge106–O160": 3.25}}, {"eV_higher": 0.77, "net_spin_moment_mu_B": 1, "new_bonds_angstrom": {"Ge75–O160": 1.85, "Ge75–O165": 1.99}, "broken_bonds_angstrom": {"Ge66–Ge75": 3.61}}, {"eV_higher": 0.99, "net_spin_moment_mu_B": 1, "new_bonds_angstrom": {"Ge75–O160": 1.89}, "broken_bonds_angstrom": {"Ge66–Ge75": 3.16, "Ge75–Ge85": 2.87}}]}}, {"charge": "−2", "formation_energy_eV": {"HSE06": 2.96, "HISS": 3.87, "r²SCAN": 2.46}, "in_HSE06": {"net_spin_moment_mu_B": 0, "atoms": [{"atom": "O160", "bonds_angstrom": {"Ge106": 1.755, "Ge78": 1.818}, "bond_angles_degrees": [132.4], "iao_charge": -0.81, "iao_charge_in_the_clean_stack": -0.82}, {"atom": "Ge78", "bonds_angstrom": {"O160": 1.818, "Ge82": 2.499, "Ge83": 2.555}, "bond_angles_degrees": [106.4, 116.5, 123.3], "iao_charge": 0.51, "iao_charge_in_the_clean_stack": -0.07}, {"atom": "Ge75", "bonds_angstrom": {"Ge86": 2.527, "Ge66": 2.527, "Ge85": 2.549}, "bond_angles_degrees": [94.1, 94.7, 96.1], "iao_charge": -0.14, "iao_charge_in_the_clean_stack": -0.05}, {"atom": "Ge76", "bonds_angstrom": {"Ge88": 2.477, "Ge67": 2.487, "Ge90": 2.498}, "bond_angles_degrees": [96.5, 97.1, 97.9], "iao_charge": -0.18, "iao_charge_in_the_clean_stack": -0.07}, {"atom": "Ge69", "bonds_angstrom": {"Ge56": 2.501, "Ge59": 2.527, "Ge55": 2.54}, "bond_angles_degrees": [98.8, 99.8, 102.0], "iao_charge": -0.1, "iao_charge_in_the_clean_stack": -0.01}], "distances_across_the_defect_angstrom": {"O160–Ge78": 1.82, "Ge75–Ge76": 3.17, "O160–Ge75": 3.34, "O160–Ge76": 3.74, "Ge78–Ge75": 3.75, "Ge78–Ge76": 3.91}, "new_bonds_angstrom": {"Ge78–O160": 1.82}, "broken_bonds_angstrom": {"Ge69–Ge78": 3.04}, "largest_move_of_a_host_atom_angstrom": {"within 5 Å": 0.84, "beyond": 0.51}, "localised_orbitals": [{"eV": 0.3, "spin": "both", "filling": 1.0, "share_on_the_near_atoms": 0.61, "largest_shares": {"Ge75": 0.17, "Ge76": 0.16, "Ge86": 0.09, "Ge90": 0.07}}], "included_correction_for_periodic_images_eV": 0.12, "near_atoms_angstrom": {"O160": [-0.16, -1.03, 1.4], "Ge75": [-1.4, 1.16, -0.81], "Ge78": [0.05, -2.2, 0.03], "Ge76": [1.77, 1.18, -0.91], "O145": [-0.09, 2.11, 2.37], "Ge106": [-1.0, -1.15, 2.94], "O148": [2.3, 0.75, 2.65], "Ge69": [0.15, -2.03, -3.01], "Ge86": [-3.75, 0.4, -0.28], "Ge110": [1.6, 2.35, 2.7], "O130": [-2.68, -0.75, 2.85], "Ge66": [-1.82, 1.44, -3.28], "Ge82": [-2.11, -3.44, -0.18], "Ge85": [-1.78, 3.62, -0.28], "Ge83": [2.34, -3.32, -0.16], "Ge90": [4.05, 0.34, -0.33], "Ge88": [2.17, 3.54, -0.25], "Ge67": [2.16, 1.45, -3.36], "O149": [-0.33, -0.17, 4.26], "Ge56": [-1.75, -0.88, -4.15], "Ge59": [2.07, -0.88, -4.19], "Ge55": [0.2, -4.27, -4.19]}}, "change of HSE06's formation energy in a cell of twice the area, eV": 0.05, "higher_forms_without_the_electronic_search": {"HSE06": [{"eV_higher": 0.19, "net_spin_moment_mu_B": 0, "new_bonds_angstrom": {"Ge78–Ge106": 2.59, "Ge78–O160": 1.78, "Ge83–O160": 1.79}, "broken_bonds_angstrom": {"Ge69–Ge78": 3.63, "Ge78–Ge83": 3.44, "Ge106–O160": 3.46}}], "r²SCAN": [{"eV_higher": 0.09, "net_spin_moment_mu_B": 0, "new_bonds_angstrom": {"Ge78–Ge106": 2.59, "Ge78–O160": 1.78, "Ge83–O160": 1.79}, "broken_bonds_angstrom": {"Ge69–Ge78": 3.64, "Ge78–Ge83": 3.44, "Ge106–O160": 3.43}}, {"eV_higher": 0.21, "net_spin_moment_mu_B": 0, "new_bonds_angstrom": {"Ge75–O160": 1.82, "Ge78–Ge106": 2.58, "Ge78–O160": 1.8}, "broken_bonds_angstrom": {"Ge69–Ge78": 3.62, "Ge106–O160": 3.44}}, {"eV_higher": 0.58, "net_spin_moment_mu_B": 0, "new_bonds_angstrom": {"Ge76–O160": 1.82, "Ge78–O160": 1.8}, "broken_bonds_angstrom": {"Ge106–O160": 3.97}}, {"eV_higher": 0.72, "net_spin_moment_mu_B": 0, "new_bonds_angstrom": {"Ge75–O160": 1.85, "Ge75–O165": 2.03}, "broken_bonds_angstrom": {"Ge66–Ge75": 3.59}}]}}, {"charge": "−3", "formation_energy_eV": {"HSE06": 3.83, "HISS": 5.01, "r²SCAN": 3.06}, "in_HSE06": {"net_spin_moment_mu_B": 1, "atoms": [{"atom": "O160", "bonds_angstrom": {"Ge106": 1.715, "Ge78": 1.844}, "bond_angles_degrees": [140.4], "iao_charge": -0.83, "iao_charge_in_the_clean_stack": -0.82}, {"atom": "Ge78", "bonds_angstrom": {"O160": 1.844, "Ge82": 2.602, "Ge83": 2.73}, "bond_angles_degrees": [98.2, 103.4, 111.4], "iao_charge": 0.36, "iao_charge_in_the_clean_stack": -0.07}, {"atom": "Ge75", "bonds_angstrom": {"Ge86": 2.523, "Ge66": 2.527, "Ge85": 2.583}, "bond_angles_degrees": [96.0, 97.1, 99.2], "iao_charge": -0.1, "iao_charge_in_the_clean_stack": -0.05}, {"atom": "Ge76", "bonds_angstrom": {"Ge88": 2.49, "Ge67": 2.49, "Ge90": 2.498}, "bond_angles_degrees": [96.8, 98.2, 99.1], "iao_charge": -0.18, "iao_charge_in_the_clean_stack": -0.07}, {"atom": "Ge69", "bonds_angstrom": {"Ge56": 2.493, "Ge55": 2.497, "Ge59": 2.511}, "bond_angles_degrees": [97.4, 100.1, 101.3], "iao_charge": -0.16, "iao_charge_in_the_clean_stack": -0.01}], "distances_across_the_defect_angstrom": {"O160–Ge78": 1.84, "Ge78–Ge75": 3.11, "Ge75–Ge76": 3.25, "Ge78–Ge76": 3.38, "O160–Ge75": 3.42, "O160–Ge76": 3.87}, "new_bonds_angstrom": {"Ge78–O160": 1.84}, "broken_bonds_angstrom": {"Ge69–Ge78": 3.15}, "largest_move_of_a_host_atom_angstrom": {"within 5 Å": 1.15, "beyond": 0.54}, "hirshfeld_spins": {"Ge78": 0.16, "Ge75": 0.13, "Ge83": 0.11, "Ge79": 0.06}, "hyperfine_couplings_MHz": [{"atom": "Ge78", "isotope": "Ge-73", "isotropic": -277.3, "principal_values": [-288.3, -272.8, -270.9]}, {"atom": "Ge75", "isotope": "Ge-73", "isotropic": -165.4, "principal_values": [-174.2, -161.6, -160.4]}, {"atom": "Ge83", "isotope": "Ge-73", "isotropic": -61.5, "principal_values": [-73.0, -56.1, -55.4]}, {"atom": "Ge85", "isotope": "Ge-73", "isotropic": -20.6, "principal_values": [-25.6, -18.2, -17.9]}], "localised_orbitals": [{"eV": 0.34, "spin": "up", "filling": 1.0, "share_on_the_near_atoms": 0.6, "largest_shares": {"Ge76": 0.2, "Ge78": 0.07, "Ge82": 0.06, "Ge86": 0.06}}, {"eV": 0.44, "spin": "down", "filling": 1.0, "share_on_the_near_atoms": 0.61, "largest_shares": {"Ge76": 0.18, "Ge75": 0.07, "Ge78": 0.07, "Ge86": 0.06}}, {"eV": 0.77, "spin": "up", "filling": 1.0, "share_on_the_near_atoms": 0.59, "largest_shares": {"Ge78": 0.12, "Ge75": 0.12, "Ge83": 0.09, "Ge79": 0.05}}, {"eV": 1.27, "spin": "down", "filling": 0.0, "share_on_the_near_atoms": 0.43, "largest_shares": {"Ge78": 0.1, "Ge75": 0.08, "Ge83": 0.07, "Ge79": 0.04}}], "included_correction_for_periodic_images_eV": 0.29, "near_atoms_angstrom": {"Ge78": [-0.03, -1.51, 0.0], "O160": [-0.21, -0.81, 1.69], "Ge75": [-1.44, 1.13, -0.84], "Ge76": [1.81, 1.18, -0.93], "O145": [-0.1, 2.12, 2.38], "Ge106": [-1.12, -1.05, 3.13], "O148": [2.32, 0.79, 2.64], "Ge69": [0.19, -2.12, -3.08], "Ge86": [-3.77, 0.31, -0.29], "Ge82": [-1.91, -3.3, -0.13], "Ge83": [2.12, -3.19, -0.17], "Ge110": [1.59, 2.37, 2.68], "Ge66": [-1.78, 1.35, -3.33], "Ge85": [-1.75, 3.64, -0.3], "Ge90": [4.08, 0.31, -0.37], "Ge88": [2.17, 3.55, -0.28], "O130": [-2.82, -0.74, 3.0], "Ge67": [2.17, 1.38, -3.39], "O149": [-0.53, -0.04, 4.47], "Ge56": [-1.69, -0.96, -4.22], "Ge59": [2.07, -0.93, -4.26], "Ge55": [0.23, -4.31, -4.29]}}, "change of HSE06's formation energy in a cell of twice the area, eV": -0.05, "higher_forms_without_the_electronic_search": {"r²SCAN": [{"eV_higher": 0.3, "net_spin_moment_mu_B": 1, "new_bonds_angstrom": {"Ge78–O160": 1.84}, "broken_bonds_angstrom": {"Ge69–Ge78": 4.09}}, {"eV_higher": 0.55, "net_spin_moment_mu_B": 1, "new_bonds_angstrom": {"Ge75–Ge78": 2.71, "Ge75–O145": 1.8, "Ge78–O160": 1.87, "Ge85–O145": 1.79, "Ge110–Ge114": 2.5}, "broken_bonds_angstrom": {"Ge69–Ge78": 3.19, "Ge75–Ge85": 3.34, "Ge78–Ge83": 2.83, "Ge110–O145": 3.7, "Ge114–O145": 2.92}}, {"eV_higher": 0.82, "net_spin_moment_mu_B": 1, "new_bonds_angstrom": {"Ge82–O160": 1.94}, "broken_bonds_angstrom": {"Ge79–Ge82": 2.84}}]}}, {"charge": "−4", "formation_energy_eV": {"HSE06": 4.9, "HISS": 6.36, "r²SCAN": 3.8}, "in_HSE06": {"net_spin_moment_mu_B": 0, "atoms": [{"atom": "O160", "bonds_angstrom": {"Ge106": 1.709, "Ge78": 1.871}, "bond_angles_degrees": [141.1], "iao_charge": -0.83, "iao_charge_in_the_clean_stack": -0.82}, {"atom": "Ge78", "bonds_angstrom": {"O160": 1.871, "Ge82": 2.658, "Ge83": 2.718}, "bond_angles_degrees": [92.1, 100.9, 109.1], "iao_charge": 0.3, "iao_charge_in_the_clean_stack": -0.07}, {"atom": "Ge75", "bonds_angstrom": {"Ge66": 2.525, "Ge86": 2.535, "Ge85": 2.542}, "bond_angles_degrees": [94.1, 94.2, 96.8], "iao_charge": -0.15, "iao_charge_in_the_clean_stack": -0.05}, {"atom": "Ge76", "bonds_angstrom": {"Ge88": 2.493, "Ge90": 2.496, "Ge67": 2.499}, "bond_angles_degrees": [96.7, 97.1, 99.4], "iao_charge": -0.15, "iao_charge_in_the_clean_stack": -0.07}, {"atom": "Ge69", "bonds_angstrom": {"Ge55": 2.495, "Ge56": 2.498, "Ge59": 2.511}, "bond_angles_degrees": [97.3, 99.5, 101.4], "iao_charge": -0.15, "iao_charge_in_the_clean_stack": -0.01}], "distances_across_the_defect_angstrom": {"O160–Ge78": 1.87, "Ge78–Ge75": 3.11, "Ge75–Ge76": 3.2, "Ge78–Ge76": 3.25, "O160–Ge75": 3.57, "O160–Ge76": 3.9}, "new_bonds_angstrom": {"Ge78–O160": 1.87}, "broken_bonds_angstrom": {"Ge69–Ge78": 3.19}, "largest_move_of_a_host_atom_angstrom": {"within 5 Å": 1.23, "beyond": 0.77}, "localised_orbitals": [{"eV": 0.68, "spin": "both", "filling": 1.0, "share_on_the_near_atoms": 0.59, "largest_shares": {"Ge76": 0.18, "Ge78": 0.08, "Ge82": 0.07, "Ge86": 0.05}}, {"eV": 1.07, "spin": "both", "filling": 1.0, "share_on_the_near_atoms": 0.57, "largest_shares": {"Ge75": 0.12, "Ge78": 0.11, "Ge83": 0.1, "Ge79": 0.05}}], "included_correction_for_periodic_images_eV": 0.54, "near_atoms_angstrom": {"Ge78": [0.06, -1.43, 0.05], "Ge75": [-1.39, 1.17, -0.84], "O160": [-0.14, -0.86, 1.81], "Ge76": [1.81, 1.14, -0.91], "O145": [-0.06, 2.18, 2.31], "Ge106": [-1.18, -1.05, 3.16], "O148": [2.4, 0.91, 2.66], "Ge69": [0.17, -2.15, -3.07], "Ge82": [-1.85, -3.27, -0.11], "Ge86": [-3.74, 0.38, -0.31], "Ge83": [2.02, -3.32, -0.06], "Ge110": [1.62, 2.47, 2.65], "Ge66": [-1.8, 1.35, -3.32], "Ge85": [-1.8, 3.65, -0.41], "Ge90": [4.08, 0.25, -0.38], "O130": [-2.86, -0.74, 2.92], "Ge88": [2.17, 3.54, -0.34], "Ge67": [2.14, 1.35, -3.37], "O149": [-0.67, -0.02, 4.52], "Ge56": [-1.71, -0.96, -4.21], "Ge59": [2.05, -0.96, -4.24], "Ge55": [0.21, -4.31, -4.3]}}, "change of HSE06's formation energy in a cell of twice the area, eV": -0.15, "higher_forms_without_the_electronic_search": {"r²SCAN": [{"eV_higher": 0.41, "net_spin_moment_mu_B": 0, "new_bonds_angstrom": {"Ge78–O160": 1.89}, "broken_bonds_angstrom": {"Ge69–Ge78": 4.59}}, {"eV_higher": 0.54, "net_spin_moment_mu_B": 0, "new_bonds_angstrom": {"Ge75–O160": 1.78, "Ge78–Ge106": 2.66, "Ge78–O160": 1.81}, "broken_bonds_angstrom": {"Ge69–Ge78": 3.65, "Ge78–Ge82": 2.86, "Ge78–Ge83": 3.14, "Ge106–O160": 3.14}}, {"eV_higher": 0.58, "net_spin_moment_mu_B": 0, "new_bonds_angstrom": {"Ge78–O160": 1.81, "Ge82–O160": 1.75}, "broken_bonds_angstrom": {"Ge78–Ge82": 3.25, "Ge106–O160": 3.09}}, {"eV_higher": 0.79, "net_spin_moment_mu_B": 0, "new_bonds_angstrom": {"Ge82–O160": 1.98}}]}}], "charges_tried_and_not_held": {"r²SCAN": {"+2": "a hole lay in the stack's own filled states, wholly or in part"}}, "agreement_of_the_functionals": {"formation_energies_of_one_sign": "7 of 7"}, "run_times": ["r²SCAN relaxation in our DFT code (187 atoms): 116 s on 16 vCPUs (AMD EPYC).", "search of the defect's forms with the learned potential PET-MAD, 2 runs (186 atoms): 231 to 271 s each on 16 vCPUs (Intel Xeon).", "r²SCAN single point with a search for lower states in our DFT code (187 atoms): 158 s on 16 vCPUs (AMD EPYC).", "r²SCAN rough single points on the proposed forms in our DFT code, 5 runs (186 atoms): 123 to 157 s each on 16 vCPUs (AMD EPYC 9755, Intel Xeon 6975P-C).", "r²SCAN relaxation in our DFT code, 77 runs (186 to 187 atoms): 12 to 30 s each on one H100.", "relaxations with a learned potential, and not DFT, 12 runs (186 atoms): 5 to 11 s each on one shared H100.", "r²SCAN single point with a search for lower states in our DFT code, 6 runs (186 atoms): 13 to 17 s each on one H100.", "HSE06 relaxation in our DFT code (187 atoms): 456 s on 16 vCPUs (AMD EPYC).", "HSE06 single point with a search for lower states in our DFT code, 17 runs (186 to 187 atoms): 40 to 179 s each on one H100.", "HSE06 relaxation in our DFT code, 15 runs (186 to 373 atoms): 18 to 121 s each on one H100.", "HISS single point with a search for lower states in our DFT code, 7 runs (186 atoms): 55 to 78 s each on one H100.", "HISS single point with a search for lower states in our DFT code (187 atoms): 71 s on one H200.", "TASK single point with a search for lower states in our DFT code, 7 runs (186 atoms): 13 to 28 s each on one H100.", "TASK single point with a search for lower states in our DFT code (187 atoms): 157 s on 16 vCPUs (AMD EPYC).", "HSE06 relaxation in our DFT code (374 atoms): 2,540 s on 60 vCPUs (Intel Xeon)."]}